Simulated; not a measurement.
{"material": "amorphous SiO₂/largely crystalline HfO₂ with an oxide layer of 50% B and 50% Sc, at 10.9×10¹⁴ cations/cm²", "family": "thinner and thicker dipole layers between amorphous silica and largely crystalline hafnia", "design": {"dopant": "Sc", "codopant": "B", "share": 50, "cations": 12}, "added_cations_1e14_per_cm2": {"B": 5.44, "Sc": 5.44}, "method": "Learned potentials made this structure. NEP89 quenched the two films, and PET-MAD relaxed them, and then, with every mass set to 25 u, melted the middle of the stack at 5000 K, held it at 3200 K for 4.5 ps, cooled it to 1400 K in 9 ps and then to 100 K, and relaxed it. r²SCAN at 500 eV (PAW, Γ point, dipole correction) then relaxed it for up to 12 steps, towards 0.12 eV/Å. Atoms tagged 0 stayed where the potentials put them, and those tagged 2 moved as one body. The undoped stacks' and crystalline oxides' values were calculated beforehand in the DFT code, with the same PAW files. A threshold shift is the vacuum step of a blank, which is the same stack with a layer of HfO₂, less this stack's. The blank's layer has as many cations as this one. What HSE06 adds to the blank is taken from a blank with eight. No cell was tested for whether bonds still join the silica to the hafnia.", "check_against_measurements": "At this dose the method failed its check. With La, Al and Y, mean shifts from the blank were 0.37 V off, where predicting no shift gives 0.29, though the three came out in the measured order. From the stack with no layer, which wasn't the check's zero, they were 0.20 V off. The measured values were interpolated or scaled from other doses, and the other elements and quantities are unchecked at this one. No measured shift was compared for B. Measured with Sc alone, in other stacks: −0.05 V for a whole film of its oxide, with fixed charge taken out (Adachi et al., ECS Transactions 11(4), 157, 2007).", "limits": "There is no silicon channel, gate metal or fixed charge, and the layer was put at the interface by hand. The potentials have no explicit long-range electrostatics. PET-MAD's energies favour large dipoles more than r²SCAN's do, so it probably exaggerates differences between layers. The slab's free faces can set its gap. The melt's height is fixed by an assumed volume for each oxide, which the added thickness mostly repeats.", "note": "This is one small glass. Its step scatters from glass to glass by 0.6 to 1.2 V, depending on the layer, so only the mean of many is a prediction. A state's shares are as the DFT code divides it among the atoms, and another division would give other shares.", "zero_of_the_shifts": "The blank only adds HfO₂ to HfO₂, which should shift nothing, yet its vacuum step lies 0.41 ± 0.05 V from that of the stack with no layer, for an unknown cause. So the zero of these shifts is unsure by about that much, and those from the blank were mostly more negative than the measured ones. This layer's mean shift is negative from the blank and positive from the stack with no layer, so the calculation doesn't show which way it moves a threshold.", "threshold_shift_of_all_cells_V": {"mean": -0.246, "standard_error": 0.081, "cells": 127, "mean_from_the_stack_with_no_layer": 0.161}, "r2SCAN": {"vacuum_step_hafnia_less_silica_eV": -2.647, "slab_gap_eV": 3.48, "highest_filled_state_shares": {"O": 0.94, "Si": 0.02, "Hf": 0.0, "B": 0.02, "Sc": 0.02}, "lowest_empty_state_shares": {"O": 0.39, "Si": 0.0, "Hf": 0.58, "B": 0.01, "Sc": 0.02}, "threshold_shift_V": 0.602, "largest_force_left_eV_per_angstrom": 0.085, "dopants": {"B": {"effective_coordination_number": 2.97, "oxygen_bond_angstrom": 1.369, "share_of_its_oxygens_on_Si": 0.33, "share_of_its_oxygens_on_Hf": 0.28}, "Sc": {"effective_coordination_number": 4.11, "oxygen_bond_angstrom": 2.034, "share_of_its_oxygens_on_Si": 0.1, "share_of_its_oxygens_on_Hf": 0.55}}, "Si_O_Si_bridges": 41, "oxygens_on_one_Si": 14, "O_O_bonds": 0}, "structure_from_the_learned_potentials": {"cell_angstrom": [10.5, 10.5, 30.0], "elements": "O O O O Si O O Si O O O Si O O Si O O Si O O O O O O O O O O Si O Si O Si O O Si O Si O O O O Si O Si O O Si O O Si Si Si O O Si O O O O O Si Si O Si Si O Si Si Si O O O O O O O O O O Hf Hf Hf Hf Hf O Hf O O Hf Hf O O O O O O O O Hf O O O Hf Hf O Hf O O Hf Hf O Hf O O Hf O O O O O O Hf O O Hf Hf Hf O O Hf Hf Hf O Hf O O O O O O O O O O B Sc O B O O O O Sc Sc O O B B O O B O Sc Sc O O O O O Sc O O B", "tags": "010000101011000010001100101101100111011101101010101010001111111000110110212121212221211122121222221122121221111222212111122112112111222211111221111111111111111111111111111111", "positions_angstrom": [[1.927, 1.31, 7.801], [7.415, 10.438, 19.085], [3.949, 4.829, 6.03], [0.362, 1.265, 5.68], [1.901, 1.433, 6.168], [4.692, 8.739, 5.546], [7.115, 6.515, 12.373], [2.369, 4.428, 6.16], [0.47, 9.815, 14.354], [0.579, 6.617, 7.604], [0.389, 5.67, 14.708], [6.776, 4.952, 12.083], [9.398, 4.539, 7.381], [5.057, 4.369, 8.23], [8.849, 8.543, 6.226], [2.846, 0.21, 5.654], [0.565, 9.214, 12.067], [0.757, 1.27, 8.917], [10.086, 7.746, 5.504], [2.122, 8.178, 6.025], [8.672, 7.304, 18.141], [9.462, 7.412, 13.24], [7.41, 8.107, 5.593], [7.438, 3.297, 8.606], [5.441, 2.614, 10.163], [5.612, 6.641, 6.839], [4.931, 7.963, 9.753], [2.752, 8.804, 10.691], [5.364, 5.053, 6.8], [9.682, 3.278, 14.203], [5.094, 1.176, 10.747], [6.166, 9.104, 7.664], [8.04, 3.655, 7.129], [3.577, 1.303, 11.282], [10.007, 5.788, 9.444], [9.589, 7.428, 9.219], [9.86, 1.13, 8.113], [2.59, 1.287, 12.537], [6.085, 0.733, 11.955], [0.682, 2.703, 9.759], [2.357, 2.89, 5.606], [8.31, 6.312, 15.243], [8.262, 7.643, 12.143], [6.804, 4.389, 6.319], [0.807, 3.157, 11.343], [1.598, 4.3, 7.615], [3.678, 6.634, 11.814], [5.981, 8.136, 6.356], [7.579, 9.085, 12.468], [1.528, 5.65, 5.405], [6.164, 9.796, 12.717], [9.491, 1.085, 6.526], [6.123, 3.821, 9.37], [8.904, 10.156, 6.074], [3.611, 9.394, 7.852], [0.962, 7.053, 6.086], [5.339, 4.446, 12.606], [0.423, 8.273, 9.551], [8.651, 7.662, 10.549], [1.094, 0.166, 9.985], [6.662, 4.886, 10.449], [9.93, 8.177, 17.571], [4.083, 8.023, 11.153], [8.875, 8.168, 7.8], [4.966, 9.235, 8.743], [0.256, 5.11, 8.119], [4.93, 8.894, 12.213], [9.769, 6.813, 14.736], [3.306, 9.262, 6.252], [1.21, 9.188, 10.582], [5.186, 0.091, 9.571], [8.444, 2.309, 6.306], [2.501, 6.591, 24.533], [2.469, 2.73, 20.538], [2.497, 1.342, 24.536], [1.112, 1.793, 12.19], [5.999, 9.031, 24.592], [6.518, 8.385, 20.11], [4.246, 1.381, 22.581], [2.388, 0.186, 20.913], [9.499, 5.22, 23.061], [4.249, 2.635, 24.166], [0.75, 7.883, 24.163], [3.49, 4.966, 12.795], [7.748, 7.884, 24.163], [0.694, 5.347, 19.101], [0.615, 6.894, 20.468], [8.216, 2.435, 18.649], [7.748, 1.384, 22.581], [0.749, 2.633, 24.164], [7.895, 1.533, 20.462], [2.5, 9.032, 24.595], [9.559, 0.319, 20.901], [0.75, 4.105, 22.775], [0.745, 1.383, 22.579], [2.499, 3.783, 24.593], [9.498, 6.588, 24.534], [7.746, 6.634, 22.579], [4.102, 5.34, 18.862], [0.686, 1.548, 20.568], [5.997, 6.59, 24.533], [9.499, 3.779, 24.587], [2.347, 7.993, 20.688], [2.501, 10.47, 23.066], [7.903, 6.912, 20.428], [5.999, 1.342, 24.536], [5.999, 5.22, 23.062], [4.369, 2.549, 15.73], [9.445, 5.468, 20.903], [5.798, 4.202, 19.159], [2.374, 4.183, 19.049], [7.748, 9.357, 22.776], [5.999, 10.47, 23.066], [9.5, 9.028, 24.587], [6.0, 3.782, 24.59], [9.443, 4.191, 19.168], [4.247, 6.632, 22.576], [9.294, 4.548, 17.141], [5.926, 7.083, 16.787], [2.465, 1.25, 15.687], [5.842, 5.644, 20.824], [4.249, 4.105, 22.776], [4.248, 7.882, 24.163], [4.072, 0.199, 19.015], [6.042, 2.663, 20.476], [7.749, 2.635, 24.164], [7.539, 5.879, 16.953], [4.189, 1.58, 20.424], [4.249, 9.355, 22.777], [2.543, 5.457, 20.884], [2.453, 9.371, 19.168], [4.059, 6.744, 20.441], [9.5, 10.47, 23.064], [0.753, 9.356, 22.777], [2.499, 5.22, 23.063], [7.748, 4.106, 22.774], [6.054, 0.103, 20.931], [0.589, 2.834, 18.74], [5.389, 10.319, 16.559], [4.207, 2.764, 18.632], [10.317, 7.772, 16.026], [9.499, 1.338, 24.536], [0.748, 6.631, 22.579], [7.43, 0.69, 15.745], [2.251, 4.102, 17.04], [6.289, 0.049, 15.493], [4.649, 8.461, 17.028], [7.845, 4.044, 12.881], [6.634, 9.729, 19.984], [4.025, 8.05, 18.868], [3.535, 5.294, 14.714], [9.704, 9.771, 17.342], [6.1, 4.39, 17.166], [0.143, 4.033, 15.723], [3.925, 1.072, 17.192], [2.415, 10.3, 13.131], [10.476, 1.653, 16.747], [0.61, 1.717, 17.929], [9.164, 3.668, 13.016], [0.737, 8.11, 18.61], [9.539, 2.831, 20.755], [1.113, 9.769, 13.187], [2.044, 4.143, 11.66], [0.986, 10.261, 16.109], [4.113, 4.489, 16.337], [2.735, 9.517, 17.05], [3.233, 2.334, 13.651], [1.215, 0.659, 18.588], [9.485, 7.99, 20.697], [9.885, 3.719, 11.833], [8.436, 0.825, 17.359], [7.618, 5.236, 19.101], [5.89, 10.031, 14.302], [3.327, 2.055, 14.988]]}, "structure_after_r2SCAN": {"cell_angstrom": [10.5, 10.5, 30.0], "elements": "O O O O Si O O Si O O O Si O O Si O O Si O O O O O O O O O O Si O Si O Si O O Si O Si O O O O Si O Si O O Si O O Si Si Si O O Si O O O O O Si Si O Si Si O Si Si Si O O O O O O O O O O Hf Hf Hf Hf Hf O Hf O O Hf Hf O O O O O O O O Hf O O O Hf Hf O Hf O O Hf Hf O Hf O O Hf O O O O O O Hf O O Hf Hf Hf O O Hf Hf Hf O Hf O O O O O O O O O O B Sc O B O O O O Sc Sc O O B B O O B O Sc Sc O O O O O Sc O O B", "tags": "010000101011000010001100101101100111011101101010101010001111111000110110212121212221211122121222221122121221111222212111122112112111222211111221111111111111111111111111111111", "positions_angstrom": [[1.927, 1.31, 7.801], [6.614, 10.738, 18.937], [3.949, 4.829, 6.03], [0.362, 1.265, 5.68], [1.901, 1.433, 6.168], [4.692, 8.739, 5.546], [6.854, 6.614, 12.261], [2.369, 4.428, 6.16], [0.13, 9.983, 14.16], [0.579, 6.617, 7.604], [-0.204, 5.887, 14.87], [6.604, 5.021, 12.064], [9.398, 4.539, 7.381], [5.057, 4.369, 8.23], [8.849, 8.543, 6.226], [2.846, 0.21, 5.654], [0.495, 9.136, 12.003], [0.757, 1.27, 8.917], [10.086, 7.746, 5.504], [2.122, 8.178, 6.025], [7.929, 7.588, 17.966], [9.141, 7.545, 13.185], [7.41, 8.107, 5.593], [7.438, 3.297, 8.606], [5.387, 2.592, 10.141], [5.612, 6.641, 6.839], [4.928, 7.948, 9.736], [2.693, 8.776, 10.6], [5.364, 5.053, 6.8], [9.576, 3.342, 14.092], [4.936, 1.194, 10.744], [6.166, 9.104, 7.664], [8.04, 3.655, 7.129], [3.387, 1.368, 11.195], [9.995, 5.788, 9.443], [9.539, 7.413, 9.191], [9.86, 1.13, 8.113], [2.382, 1.334, 12.439], [5.774, 0.771, 12.069], [0.615, 2.726, 9.694], [2.357, 2.89, 5.606], [7.695, 6.676, 15.167], [8.017, 7.72, 12.013], [6.804, 4.389, 6.319], [0.606, 3.182, 11.266], [1.598, 4.3, 7.615], [3.566, 6.557, 11.658], [5.981, 8.136, 6.356], [7.345, 9.178, 12.284], [1.528, 5.65, 5.405], [5.924, 9.785, 12.705], [9.491, 1.085, 6.526], [6.102, 3.79, 9.356], [8.904, 10.156, 6.074], [3.611, 9.394, 7.852], [0.962, 7.053, 6.086], [5.194, 4.476, 12.63], [0.355, 8.279, 9.506], [8.54, 7.658, 10.476], [1.069, 0.174, 10.0], [6.572, 4.866, 10.447], [9.184, 8.492, 17.441], [3.996, 7.972, 11.075], [8.875, 8.168, 7.8], [4.966, 9.235, 8.743], [0.256, 5.11, 8.119], [4.724, 8.835, 12.224], [9.22, 7.049, 14.725], [3.306, 9.262, 6.252], [1.157, 9.169, 10.527], [5.137, 0.068, 9.622], [8.444, 2.309, 6.306], [1.701, 6.861, 24.396], [1.675, 2.987, 20.422], [1.697, 1.612, 24.399], [0.895, 1.817, 12.112], [5.199, 9.301, 24.454], [5.735, 8.66, 19.929], [3.446, 1.652, 22.444], [1.602, 0.442, 20.784], [8.699, 5.49, 22.924], [3.449, 2.905, 24.028], [-0.05, 8.153, 24.026], [3.309, 4.94, 12.683], [6.948, 8.154, 24.026], [-0.065, 5.617, 18.967], [-0.168, 7.171, 20.328], [7.434, 2.73, 18.548], [6.948, 1.654, 22.444], [-0.051, 2.904, 24.027], [7.109, 1.807, 20.339], [1.7, 9.302, 24.458], [8.765, 0.582, 20.764], [-0.05, 4.375, 22.638], [-0.055, 1.653, 22.442], [1.699, 4.053, 24.456], [8.698, 6.858, 24.396], [6.946, 6.904, 22.441], [3.349, 5.589, 18.717], [-0.104, 1.808, 20.435], [5.197, 6.861, 24.396], [8.699, 4.05, 24.449], [1.588, 8.245, 20.558], [1.701, 10.74, 22.929], [7.114, 7.194, 20.303], [5.199, 1.612, 24.399], [5.199, 5.49, 22.925], [3.718, 2.793, 15.743], [8.668, 5.75, 20.769], [5.057, 4.458, 19.049], [1.618, 4.436, 18.936], [6.948, 9.627, 22.638], [5.199, 10.741, 22.928], [8.7, 9.298, 24.45], [5.2, 4.052, 24.453], [8.671, 4.469, 19.031], [3.447, 6.902, 22.439], [8.53, 4.773, 17.02], [5.087, 7.19, 16.628], [1.821, 1.522, 15.514], [5.065, 5.908, 20.703], [3.449, 4.375, 22.639], [3.448, 8.152, 24.026], [3.324, 0.446, 18.9], [5.273, 2.925, 20.379], [6.949, 2.905, 24.027], [6.834, 6.127, 16.808], [3.405, 1.844, 20.293], [3.449, 9.625, 22.64], [1.774, 5.713, 20.748], [1.694, 9.626, 19.037], [3.283, 7.0, 20.282], [8.7, 10.74, 22.926], [-0.047, 9.626, 22.64], [1.699, 5.49, 22.926], [6.948, 4.377, 22.637], [5.264, 0.356, 20.795], [-0.185, 3.096, 18.61], [4.593, 10.418, 16.321], [3.444, 3.025, 18.55], [9.713, 8.116, 15.94], [8.699, 1.608, 24.399], [-0.052, 6.901, 22.442], [6.567, 1.081, 15.748], [1.539, 4.342, 16.925], [5.654, 0.156, 15.418], [3.819, 8.591, 16.798], [7.726, 4.221, 12.902], [5.842, 10.008, 19.823], [3.233, 8.281, 18.684], [3.065, 5.424, 14.551], [8.924, 10.072, 17.196], [5.412, 4.586, 17.085], [-0.393, 4.208, 15.752], [3.23, 1.271, 17.064], [2.218, 10.373, 13.101], [9.77, 1.926, 16.614], [-0.128, 1.972, 17.808], [9.014, 3.743, 12.93], [-0.05, 8.421, 18.526], [8.762, 3.099, 20.636], [0.918, 9.826, 13.09], [1.812, 4.194, 11.599], [0.301, 10.551, 15.925], [3.47, 4.76, 16.274], [1.969, 9.802, 16.929], [2.972, 2.431, 13.541], [0.457, 0.919, 18.475], [8.694, 8.261, 20.577], [9.655, 3.71, 11.704], [7.698, 1.153, 17.251], [6.858, 5.54, 18.974], [5.696, 9.88, 14.312], [2.781, 2.273, 14.885]]}, "run_times": ["melt and quench of 2 cells with the learned potential PET-MAD, 64 runs (174 atoms): 3,039 to 5,379 s each on 4 vCPUs (AMD EPYC).", "r²SCAN relaxation, 127 runs (174 atoms): 98 to 826 s each on 16 vCPUs (AMD EPYC, Intel Xeon).", "HSE06 single point, 4 runs (174 atoms): 584 to 919 s each on 16 vCPUs (AMD EPYC, Intel Xeon)."]}